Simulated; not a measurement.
{"formula": "BaMnIrO6", "space_group": "P312", "property": "surface energy and band edges", "of": {"face": "(1 0 -1 0)", "terminations": ["BaO2, with Ir at 1.49 Å beneath it as cut", "Mn, with 2 O at 0.20 Å beneath it as cut"]}, "method": {"name": "r²SCAN+U (U = 1.7 eV on Mn) on a slab, with HSE06 for the band edges that are marked so", "program": "dft"}, "notes": ["The cut breaks 6.8 Ba–O (2.67 Å) and 6.8 Mn–O (1.90 Å) bonds per nm², for the two new faces together.", "The slab's two sides differ, so its energy and stress are their means, and any pair of numbers is in the order of the terminations.", "With a U, the d or f electrons at a face may have several states, and no other was sought.", "The slab is bare and stoichiometric. A learned potential (PET-OMat) chose its cut and starting positions, from which r²SCAN+U relaxed it, with its middle held.", "The values leave out spin–orbit coupling.", "The remaining notes are on the crystal's structure and ground state.", "The magnetic orders were compared without spin–orbit coupling, which is strong on Ir, and can change which is lowest.", "r²SCAN+U can choose the wrong magnetic order, or give one to a crystal that really has none."], "caution": "Some of these results are doubtful; see the notes after them.", "values": {"mean_surface_energy_J_per_m2": null, "ionisation_energy_eV": null, "electron_affinity_eV": null}, "structure": {"cell": {"a": 5.111, "c": 5.752}, "sites": [["Ba", "1a", 0, 0, 0], ["Mn", "1d", "1/3", "2/3", 0.5], ["Ir", "1f", "2/3", "1/3", 0.5], ["O", "6l", 0.0043, 0.384, 0.6838]], "relaxed_in": "r²SCAN+U (U = 1.7 eV on Mn)", "starting_structure": "a calculated one from the Alexandria database", "slab": {"atoms": 90, "thickness_A": 22.1, "surface_cell": {"a": 5.11, "b": 11.5, "gamma": 90.0}}}, "ground_state": {"method": "r²SCAN+U", "program": "dft", "energy_above_hull_meV_per_atom": 0, "magnetic_order": "antiferromagnetic"}, "notes_on_the_results": {"notes": ["The slab, or the cell that it's set against, may not have kept the crystal's state of spins and orbitals, since the slab has under a quarter of that cell's gap. So its figures are unreliable, and none is given as a value.", "The remaining notes are on the crystal's structure and ground state.", "The crystal has moments on Ir, which has no U, and in our tests on such compounds the gap in r²SCAN+U was typically a third of HSE06's."], "on_the_method": {"known_error": "None applies, since it gives no value."}}, "run_times": {"this_property": ["The learned potential PET-OMat, first guess at the structure, which DFT may not use (18 atoms): 10 s on 4 vCPUs (AMD EPYC).", "The learned potential PET-OMat, screening and relaxations of candidate slabs, 4 runs: from 73 s (at most 96 atoms, 1 face) to 9.8 min (at most 200 atoms, 5 faces) on 16 vCPUs (AMD EPYC), summing to 21 min.", "r²SCAN+U single point, 21 runs (spin-polarised): from 18 s (18 atoms, 144 k-points) to 17 min (90 atoms, 55 k-points, cell with vacuum) on 16 vCPUs, summing to 1.7 h.", "r²SCAN+U single point (18 atoms, 120 k-points, spin-polarised): 66 s on 4 vCPUs (AMD EPYC).", "r²SCAN+U relaxation in a fixed cell, 8 runs (spin-polarised, cell with vacuum): from 79 s (54 atoms, 10 k-points, 6 steps) to 13 min (90 atoms, 24 k-points, 7 steps) on 16 vCPUs (AMD EPYC), summing to 37 min.", "HSE06 single point with band energies (18 atoms, 32 k-points, bands at 2 k-points, spin-polarised): 52 s on 16 vCPUs (AMD EPYC).", "r²SCAN+U single point with band energies, 2 runs (18 atoms, bands at 1 k-point, spin-polarised): 13 s (32 k-points) and 19 s (75 k-points) on 4 vCPUs (AMD EPYC).", "r²SCAN+U single point with band energies, 2 runs (spin-polarised, cell with vacuum): 5.4 min (72 atoms, 24 k-points, bands at 29 k-points) and 11 min (90 atoms, 55 k-points, bands at 22 k-points) on 16 vCPUs (AMD EPYC).", "HSE06 single point, 3 runs (8 k-points, spin-polarised, cell with vacuum): from 4.2 min (36 atoms) to 9.3 min (54 atoms) on 16 vCPUs (AMD EPYC), summing to 21 min.", "Together these used 53 vCPU-hours.", "These runs were for 5 cuts of its faces together."]}}